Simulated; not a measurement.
{"formula": "C15H12ClFN2O5", "space_group": "P-1", "property": "refractive index and optical absorption", "method": {"name": "r²SCAN+rVV10 by independent particles, moved to HSE06's gap, without excitons, local fields, phonons or spin–orbit coupling", "program": "dft", "known_error": "In our tests on three crystals of molecules or rare-gas atoms the refractive index was 6 to 9% too high, partly because their relaxed cells are denser than the measured ones."}, "notes": ["Local fields, which are strong in a molecule or a molecular ion, would lower the index most along its bonds, and can halve the birefringence, though they hardly changed a carbonate's.", "The onsets rest on HSE06's gap, which is too narrow in such crystals, and leave out excitons, which lower a real edge and so take back much of that error, or reverse it. In our two tests, that gap lay 0.3 and 0.4 eV above the measured edge of absorption.", "Coordinates of k are in the reciprocal axes of the conventional cell.", "The remaining notes are on the crystal's structure and ground state.", "In a crystal of molecules, the gap in r²SCAN+rVV10 was typically 35 to 45% narrower than by G₀W₀ in our tests."], "caution": "Some of these results are doubtful; see the notes after them.", "structure": {"cell": {"a": 7.9, "b": 8.639, "c": 10.501, "alpha": 87.68, "beta": 81.9, "gamma": 79.07}, "sites": [["C", "2i", 0.0087, 0.2479, 0.3536], ["C", "2i", 0.1014, 0.079, 0.3535], ["C", "2i", 0.2142, 0.5823, 0.518], ["C", "2i", 0.2332, 0.5359, 0.0083], ["C", "2i", 0.2222, 0.1255, 0.7543], ["C", "2i", 0.2715, 0.68, 0.96], ["C", "2i", 0.3006, 0.3999, 0.9371], ["C", "2i", 0.3523, 0.5746, 0.4064], ["C", "2i", 0.3753, 0.6883, 0.845], ["C", "2i", 0.3531, 0.0653, 0.6411], ["C", "2i", 0.4083, 0.7107, 0.3636], ["C", "2i", 0.406, 0.4054, 0.8174], ["C", "2i", 0.4113, 0.1267, 0.7556], ["C", "2i", 0.4449, 0.553, 0.7739], ["C", "2i", 0.4342, 0.4282, 0.3446], ["H", "2i", 0.0142, -0.0028, 0.3452], ["H", "2i", 0.0482, 0.7191, 0.7349], ["H", "2i", 0.0964, 0.3273, 0.3669], ["H", "2i", 0.1599, 0.051, 0.4416], ["H", "2i", 0.1387, 0.2375, 0.7398], ["H", "2i", 0.2046, 0.0627, 0.2716], ["H", "2i", 0.1644, 0.0442, 0.8203], ["H", "2i", 0.3591, 0.8192, 0.415], ["H", "2i", 0.4098, 0.7986, 0.8089], ["H", "2i", 0.3521, 0.1409, 0.5561], ["H", "2i", 0.3914, 0.9397, 0.6253], ["H", "2i", 0.4821, 0.0442, 0.8186], ["O", "2i", 0.1308, 0.7315, 0.5395], ["O", "2i", 0.1207, 0.2331, 0.0314], ["O", "2i", 0.1785, 0.4702, 0.5829], ["O", "2i", 0.3998, 0.1569, 0.0233], ["O", "2i", 0.4082, 0.2958, 0.3801], ["N", "2i", 0.2704, 0.2507, 0.0005], ["N", "2i", 0.472, 0.2762, 0.7393], ["Cl", "2i", 0.1165, 0.5316, 0.1575], ["F", "2i", 0.2114, 0.8087, 0.0301]], "relaxed_in": "r²SCAN+rVV10", "starting_structure": "a measured one from the Crystallography Open Database"}, "values": {"refractive_index_at_long_wavelengths": 1.8, "electronic_permittivity": 3.25, "refractive_index_at_589_nm": 1.87, "refractive_index_at_589_nm_by_polarisation": {"at 36° from a": 1.59, "at 25° from b": 1.91, "at 48° from c": 2.08}, "birefringence_at_long_wavelengths": 0.396, "birefringence_at_589_nm": 0.489, "abbe_number": 12, "onset_of_direct_absorption_at_1_per_μm_eV": 3.09, "onset_above_band_gap_eV": 0.0, "onset_of_direct_absorption_at_10_per_μm_eV": 3.11, "direct_absorption_at_589_nm_per_μm": 0, "efficiency_of_an_ideal_solar_cell_0.5_μm_thick_by_direct_absorption_percent": 2.6}, "ground_state": {"method": "r²SCAN+rVV10", "program": "dft", "energy_above_hull_meV_per_atom": 399, "magnetic_order": "none"}, "notes_on_the_results": {"notes": ["Every transition is moved up by 0.90 eV, which makes the least direct gap 3.09 eV, as in HSE06. That is also its band gap.", "The transition across r²SCAN+rVV10's least direct gap, at the zone-boundary point k = (0, 0.5, 0.5), is weak: its Kane energy 2|p|²/m is 0.22 eV, as a mean over polarisations. That is summed over the 2 transitions within about 0.03 eV of the lowest. The first transition at that point whose mean Kane energy is 1 eV or more lies 1.80 eV higher. But absorption is strong just above that gap, so the transition across the least direct gap doesn't describe the edge.", "Some polarisation reaches 1 per μm at 3.09 eV, but from 3.49 to 3.77 eV none does, and only at 4.02 eV do they all. The first polarisation lies at 50° from b and the last at 25° from a, 79° apart. In between, the strongest absorption falls back to 0.00 per μm, at 3.61 eV.", "Up to 10 eV, the mean ε₂, smoothed by 0.1 eV, has 5 peaks, of which the lowest in energy and the most prominent are 1.2 at 3.2 eV, 2.4 at 4.2 eV, 2.9 at 5.0 eV and 3.1 at 5.4 eV.", "Sunlight (AM1.5G) offers 1.4 mA/cm² above the band gap of 3.09 eV, of which a film 500 nm thick on a mirror, with no reflection at its front, absorbs 1.0. With only the radiative loss of a perfect absorber with that gap, a film's efficiency would be 2.6%.", "A weaker band lies below the main absorption, and the onset at 1 per μm may be either's.", "The remaining notes are on the crystal's structure and ground state.", "Its volume ends 9% smaller than in the measured structure from which it began. The calculation leaves out thermal and zero-point expansion."]}, "run_times": {"this_property": ["HSE06 single point with band energies (72 atoms, 18 k-points, bands at 6 k-points): 26 s on 32 vCPUs (AMD EPYC).", "r²SCAN+rVV10 single point with independent-particle optics (72 atoms, 30 k-points, 297 bands, k·p interpolation between the k-points): 33 s on 16 vCPUs (AMD EPYC).", "r²SCAN+rVV10 single point with independent-particle optics (72 atoms, 30 k-points, 1 k-point for the optics, 93 empty bands): 32 s on 16 vCPUs (AMD EPYC).", "Together these used 31 vCPU-minutes."]}}